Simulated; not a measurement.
{"formula": "CaNb3O8", "space_group": "Cm", "property": "magnetic moments under pressure", "method": {"name": "r²SCAN, from cells of slightly less and more volume with the shape and atoms relaxed, at 0 K", "program": "dft", "known_error": "In our tests of r²SCAN on three strongly magnetic metals, the net moment's fall with pressure was within 12% of the measured one in two of them, but three times too small in YFe₂, and in 29 crystals whose d ln m/d ln V was 1 or more, another meta-GGA found no magnetic order in half, and typically differed by a factor of two in the rest."}, "notes": ["The remaining notes are on the crystal's structure and ground state.", "Without a U, r²SCAN can turn an insulating oxide or halide with moments into a metal.", "r²SCAN can give a metal moments that are too large, or that the real one lacks, and can choose the wrong order."], "caution": "The crystal's structure or ground state is in some doubt; see the notes after the results.", "values": {"log_moment_slope_with_log_volume": 0.75, "hydrostatic_bulk_modulus_GPa": 132}, "structure": {"cell": {"a": 13.183, "b": 3.917, "c": 6.931, "beta": 105.27}, "sites": [["Ca", "2a", 0, 0, 0], ["Nb", "2a", 0.0973, 0, 0.5838], ["Nb", "2a", 0.2967, 0, 0.0075], ["Nb", "2a", 0.3896, 0, 0.5821], ["O", "2a", 0.0719, 0, 0.3218], ["O", "2a", 0.1514, 0, 0.914], ["O", "2a", 0.2503, 0, 0.6389], ["O", "2a", 0.3388, 0, 0.2988], ["O", "2a", 0.4255, 0, 0.9027], ["O", "2a", 0.5555, 0, 0.6101], ["O", "2a", 0.8161, 0, 0.0097], ["O", "2a", 0.937, 0, 0.62]], "relaxed_in": "r²SCAN", "starting_structure": "a calculated one from the Alexandria database"}, "ground_state": {"method": "r²SCAN", "program": "dft", "energy_above_hull_meV_per_atom": 97, "magnetic_order": "ferromagnetic", "kind_of_order_is_decided_in_this_method": false}, "notes_on_the_results": {"notes": ["With 2% less and more volume (steps of 0.02 in ln V), and the shape and atoms relaxed, in the same magnetic order, the pressure changes by +2.70 and −2.56 GPa, which is a bulk modulus of 132 GPa. Each 1% of volume changes a by 0.25%, b by 0.21% and c by 0.71%, and the angles too.", "The integral of the spin density's size, which is 0.10 μB per atom, changes by −1.54% when squeezed and by +1.44% when stretched, so d ln m/d ln V is 0.75. The net moment changes by −0.008 and +0.007 μB per formula unit.", "The remaining notes are on the crystal's structure and ground state.", "The magnetic order is undecided, since the lowest states are too close to rank with confidence.", "The gap depends on the order: in r²SCAN and on the same k-points, another state, with opposed spins and no net moment, has a gap of 0.26 eV."]}, "run_times": {"this_property": ["r²SCAN relaxation in a fixed cell, 9 runs (12 atoms, 525 k-points, spin-polarised): from 62 s (4 steps) to 1.9 min (7 steps) on 16 vCPUs (AMD EPYC), summing to 13 min."]}}